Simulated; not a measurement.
{"series": "on hydroxylated monoclinic HfO₂(-111), with 2.3 terminal OH and 2.3 bridging OH per nm²: a precursor of Si binds at O–H and loses Cl as HCl", "what_changes": "the rest of the precursor", "about": "These values are gathered from the members' own records, and the series may have further members that aren't given here. A pair of members is compared in the methods that have both. The methods disagree on it if two put it in opposite orders, each by more than any stated margin, and it's otherwise too close to tell if one is within that margin. Signs are counted likewise. A percentage is null where the mean size is within the margin. Agreement between methods doesn't show that they're right.", "quantities": [{"quantity": "the largest rise on the whole way from the reactants to the products, any desorption included, in eV", "methods_and_checks": ["Plane-wave PAW DFT on slabs in VASP 6.6.1, with no zero-point terms. A learned potential proposed the structures, r²SCAN+rVV10 converged them, and any other method is a single point on those. This sort of step missed our check against measurements. Against 4 measured apparent activation energies, of silanes with silica's OH and of water with Al–CH₃, with zero-point terms added, r²SCAN+rVV10 was off by 0.27 eV on average (31% of their mean size), and too low in 2. On the same structures the error was 0.26 eV (30%) in HSE06-D3(BJ), 0.28 eV (33%) in rev-vdW-DF2, 0.48 eV (56%) in RPBE. Of 5 differences over 0.3 eV between those cases, r²SCAN+rVV10 had the right sign in 3, and was off by 0.45 eV (55%) on average. One reference was measured in supercritical CO₂, and one is our slope through two measured rates. No barrier of a metal precursor, or on a nitride, was checked. As a rough test of energies, one molecule's ligand exchanges in r²SCAN+rVV10 released this share of a whole cycle's measured heat, which includes the film's condensation: 72% for Al₂O₃. These checks, and any counts of repeated searches, are from calculations in our DFT code, another code. On our DFT code's structures for 81 cases, VASP's barriers and energies differed from that code's by a mean 0.016 eV in r²SCAN+rVV10 (1.4% of their mean size), by 0.009 eV or less in HSE06-D3(BJ) and RPBE (under 1%), and by 0.031 eV in rev-vdW-DF2 (3%). In the 38 quickest of 64 cases that were repeated whole, r²SCAN+rVV10's values differed by a median 0.013 eV (1%). But three of those searches ended with another path or site, and had values up to fourfold, or 1.5 eV, apart. RPBE has no dispersion term, so can put a state that dispersion binds, as it does a large adsorbed molecule, far too high. The methods' agreement is therefore also counted without it."], "members": [{"member": "SiH₃Cl", "note": "Its own record lists a doubt. In its adsorbed state a bond of the gas is already over 20% longer.", "r²SCAN+rVV10": 1.71, "HSE06-D3(BJ)": 1.81, "rev-vdW-DF2": 1.5, "RPBE": 1.03}, {"member": "SiMeCl₃", "note": "Its value was withheld."}, {"member": "SiMe₂Cl₂", "note": "Its own record lists a doubt. Its largest rise ends at a product far above its lowest. Its barrier is out of a deeper well, in which a ligand has passed to the surface. In its adsorbed state a bond of the gas is already over 20% longer.", "r²SCAN+rVV10": 1.9, "HSE06-D3(BJ)": 1.91, "rev-vdW-DF2": 1.66, "RPBE": 0.97}], "agreement": {"margin": 0.03, "all methods but RPBE": {"on_each_member's_sign": {"agree": 2, "disagree": 0}, "on_each_pair's_order": {"agree": 1, "disagree": 0}}, "all methods": {"on_each_member's_sign": {"agree": 2, "disagree": 0}, "on_each_pair's_order": {"agree": 0, "disagree": 1}}, "HSE06-D3(BJ) against r²SCAN+rVV10": {"on_each_member's_sign": {"agree": 2, "disagree": 0}, "on_each_pair's_order": {"agree": 1, "disagree": 0}, "mean_difference": 0.055, "mean_absolute_difference_as_percent_of_the_mean_size": 3.0, "mean_absolute_difference_in_changes_between_members_as_percent_of_their_mean_size": 47.4}, "rev-vdW-DF2 against r²SCAN+rVV10": {"on_each_member's_sign": {"agree": 2, "disagree": 0}, "on_each_pair's_order": {"agree": 1, "disagree": 0}, "mean_difference": -0.225, "mean_absolute_difference_as_percent_of_the_mean_size": 12.5, "mean_absolute_difference_in_changes_between_members_as_percent_of_their_mean_size": 15.8}, "RPBE against r²SCAN+rVV10": {"on_each_member's_sign": {"agree": 2, "disagree": 0}, "on_each_pair's_order": {"agree": 0, "disagree": 1}, "mean_difference": -0.805, "mean_absolute_difference_as_percent_of_the_mean_size": 44.6, "mean_absolute_difference_in_changes_between_members_as_percent_of_their_mean_size": 131.6}}}, {"quantity": "the adsorption energy, in eV", "methods_and_checks": ["Plane-wave PAW DFT on slabs in VASP 6.6.1, with no zero-point terms. A learned potential proposed the structures, r²SCAN+rVV10 converged them, and any other method is a single point on those. This sort of step missed our check against measurements. Against 4 measured apparent activation energies, of silanes with silica's OH and of water with Al–CH₃, with zero-point terms added, r²SCAN+rVV10 was off by 0.27 eV on average (31% of their mean size), and too low in 2. On the same structures the error was 0.26 eV (30%) in HSE06-D3(BJ), 0.28 eV (33%) in rev-vdW-DF2, 0.48 eV (56%) in RPBE. Of 5 differences over 0.3 eV between those cases, r²SCAN+rVV10 had the right sign in 3, and was off by 0.45 eV (55%) on average. One reference was measured in supercritical CO₂, and one is our slope through two measured rates. No barrier of a metal precursor, or on a nitride, was checked. As a rough test of energies, one molecule's ligand exchanges in r²SCAN+rVV10 released this share of a whole cycle's measured heat, which includes the film's condensation: 72% for Al₂O₃. These checks, and any counts of repeated searches, are from calculations in our DFT code, another code. On our DFT code's structures for 81 cases, VASP's barriers and energies differed from that code's by a mean 0.016 eV in r²SCAN+rVV10 (1.4% of their mean size), by 0.009 eV or less in HSE06-D3(BJ) and RPBE (under 1%), and by 0.031 eV in rev-vdW-DF2 (3%). In the 38 quickest of 64 cases that were repeated whole, r²SCAN+rVV10's values differed by a median 0.013 eV (1%). But three of those searches ended with another path or site, and had values up to fourfold, or 1.5 eV, apart. RPBE has no dispersion term, so can put a state that dispersion binds, as it does a large adsorbed molecule, far too high. The methods' agreement is therefore also counted without it."], "members": [{"member": "SiH₃Cl", "note": "Its own record lists a doubt. In its adsorbed state a bond of the gas is already over 20% longer.", "r²SCAN+rVV10": -1.47, "HSE06-D3(BJ)": -1.63, "rev-vdW-DF2": -1.19, "RPBE": -0.07}, {"member": "SiMeCl₃", "note": "Its own record lists a doubt. Its adsorbed state lies past the path's highest saddle, and isn't the one in which the gas first binds.", "r²SCAN+rVV10": -1.34, "HSE06-D3(BJ)": -1.48, "rev-vdW-DF2": -1.12, "RPBE": 0.26}, {"member": "SiMe₂Cl₂", "note": "Its own record lists a doubt. Its adsorbed state lies past the path's highest saddle, and isn't the one in which the gas first binds. Its largest rise ends at a product far above its lowest. Its barrier is out of a deeper well, in which a ligand has passed to the surface. In its adsorbed state a bond of the gas is already over 20% longer.", "r²SCAN+rVV10": -1.2, "HSE06-D3(BJ)": -1.33, "rev-vdW-DF2": -0.96, "RPBE": 0.37}], "agreement": {"margin": 0.03, "all methods but RPBE": {"on_each_member's_sign": {"agree": 3, "disagree": 0}, "on_each_pair's_order": {"agree": 3, "disagree": 0}}, "all methods": {"on_each_member's_sign": {"agree": 1, "disagree": 2}, "on_each_pair's_order": {"agree": 3, "disagree": 0}}, "HSE06-D3(BJ) against r²SCAN+rVV10": {"on_each_member's_sign": {"agree": 3, "disagree": 0}, "on_each_pair's_order": {"agree": 3, "disagree": 0}, "mean_difference": -0.143, "mean_absolute_difference_as_percent_of_the_mean_size": 10.7, "mean_absolute_difference_in_changes_between_members_as_percent_of_their_mean_size": 11.1}, "rev-vdW-DF2 against r²SCAN+rVV10": {"on_each_member's_sign": {"agree": 3, "disagree": 0}, "on_each_pair's_order": {"agree": 3, "disagree": 0}, "mean_difference": 0.247, "mean_absolute_difference_as_percent_of_the_mean_size": 18.5, "mean_absolute_difference_in_changes_between_members_as_percent_of_their_mean_size": 22.2}, "RPBE against r²SCAN+rVV10": {"on_each_member's_sign": {"agree": 1, "disagree": 2}, "on_each_pair's_order": {"agree": 3, "disagree": 0}, "mean_difference": 1.52, "mean_absolute_difference_as_percent_of_the_mean_size": 114.0, "mean_absolute_difference_in_changes_between_members_as_percent_of_their_mean_size": 74.1}}}, {"quantity": "the reaction energy, in eV", "methods_and_checks": ["Plane-wave PAW DFT on slabs in VASP 6.6.1, with no zero-point terms. A learned potential proposed the structures, r²SCAN+rVV10 converged them, and any other method is a single point on those. This sort of step missed our check against measurements. Against 4 measured apparent activation energies, of silanes with silica's OH and of water with Al–CH₃, with zero-point terms added, r²SCAN+rVV10 was off by 0.27 eV on average (31% of their mean size), and too low in 2. On the same structures the error was 0.26 eV (30%) in HSE06-D3(BJ), 0.28 eV (33%) in rev-vdW-DF2, 0.48 eV (56%) in RPBE. Of 5 differences over 0.3 eV between those cases, r²SCAN+rVV10 had the right sign in 3, and was off by 0.45 eV (55%) on average. One reference was measured in supercritical CO₂, and one is our slope through two measured rates. No barrier of a metal precursor, or on a nitride, was checked. As a rough test of energies, one molecule's ligand exchanges in r²SCAN+rVV10 released this share of a whole cycle's measured heat, which includes the film's condensation: 72% for Al₂O₃. These checks, and any counts of repeated searches, are from calculations in our DFT code, another code. On our DFT code's structures for 81 cases, VASP's barriers and energies differed from that code's by a mean 0.016 eV in r²SCAN+rVV10 (1.4% of their mean size), by 0.009 eV or less in HSE06-D3(BJ) and RPBE (under 1%), and by 0.031 eV in rev-vdW-DF2 (3%). In the 38 quickest of 64 cases that were repeated whole, r²SCAN+rVV10's values differed by a median 0.013 eV (1%). But three of those searches ended with another path or site, and had values up to fourfold, or 1.5 eV, apart. RPBE has no dispersion term, so can put a state that dispersion binds, as it does a large adsorbed molecule, far too high. The methods' agreement is therefore also counted without it."], "members": [{"member": "SiH₃Cl", "note": "Its own record lists a doubt. In RPBE another of its products lies lower. In its adsorbed state a bond of the gas is already over 20% longer.", "r²SCAN+rVV10": -0.44, "HSE06-D3(BJ)": -0.6, "rev-vdW-DF2": -0.21, "RPBE": 0.44}, {"member": "SiMeCl₃", "note": "Its own record lists a doubt. In RPBE another of its products lies lower.", "r²SCAN+rVV10": -1.11, "HSE06-D3(BJ)": -1.22, "rev-vdW-DF2": -0.94, "RPBE": -0.05}, {"member": "SiMe₂Cl₂", "note": "Its own record lists a doubt. Its largest rise ends at a product far above its lowest. Its barrier is out of a deeper well, in which a ligand has passed to the surface. In its adsorbed state a bond of the gas is already over 20% longer.", "r²SCAN+rVV10": -0.86, "HSE06-D3(BJ)": -0.97, "rev-vdW-DF2": -0.71, "RPBE": 0.14}], "agreement": {"margin": 0.03, "all methods but RPBE": {"on_each_member's_sign": {"agree": 3, "disagree": 0}, "on_each_pair's_order": {"agree": 3, "disagree": 0}}, "all methods": {"on_each_member's_sign": {"agree": 1, "disagree": 2}, "on_each_pair's_order": {"agree": 3, "disagree": 0}}, "HSE06-D3(BJ) against r²SCAN+rVV10": {"on_each_member's_sign": {"agree": 3, "disagree": 0}, "on_each_pair's_order": {"agree": 3, "disagree": 0}, "mean_difference": -0.127, "mean_absolute_difference_as_percent_of_the_mean_size": 15.8, "mean_absolute_difference_in_changes_between_members_as_percent_of_their_mean_size": 7.5}, "rev-vdW-DF2 against r²SCAN+rVV10": {"on_each_member's_sign": {"agree": 3, "disagree": 0}, "on_each_pair's_order": {"agree": 3, "disagree": 0}, "mean_difference": 0.183, "mean_absolute_difference_as_percent_of_the_mean_size": 22.8, "mean_absolute_difference_in_changes_between_members_as_percent_of_their_mean_size": 11.9}, "RPBE against r²SCAN+rVV10": {"on_each_member's_sign": {"agree": 1, "disagree": 2}, "on_each_pair's_order": {"agree": 3, "disagree": 0}, "mean_difference": 0.98, "mean_absolute_difference_as_percent_of_the_mean_size": 122.0, "mean_absolute_difference_in_changes_between_members_as_percent_of_their_mean_size": 26.9}}}]}